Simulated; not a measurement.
{"series": "Films of Rh2CuSn (space group Fm-3m) with diffuse faces", "what_changes": "the face and the current's direction", "about": "These values are gathered from the members' own records, and the series may have further members that aren't given here. A pair of members is compared in the methods that have both. The methods disagree on it if two put it in opposite orders, each by more than any stated margin, and it's otherwise too close to tell if one is within that margin. Signs are counted likewise. A percentage is null where the mean size is within the margin. Agreement between methods doesn't show that they're right.", "quantities": [{"quantity": "the resistivity at 10 nm and 295 K, in µΩ cm", "methods_and_checks": ["Plane-wave PAW DFT, on perfect crystals, each at its functional's own 0 K lattice. Each film or square line is a flawless single crystal at 295 K, with the bulk's bands, and with walls that are assumed to scatter every electron diffusely. Grain boundaries, liners, surface states and confinement are left out, so the narrowest widths only show that model's limit. It's solved in the relaxation-time approximation, in which each state takes the transport time of the nearest patch of the Fermi surface in the bulk's full Boltzmann solution for scattering by phonons. A mean is over 192 evenly spread orientations, as for long grains in series. This model passed its lab check on elemental metals' films. With diffuse faces the main method differed from 16 measured rises in resistivity of thin single-crystal films, of 6 elemental metals and nearly all from one laboratory, by 39% on average (12 too low), where our limit for passing is 50%, and gave about half of the one magnet's. It differed from 12 less certain values by a factor of 1.5 on average. An earlier study of this model missed a stricter limit on more films. Lines are unchecked. No compound has a firm check. The indices count a conventional cell whose a, b and c are 6.15, 6.15 and 6.15 Å."], "members": [{"member": "(001), with the current along [110]", "r²SCAN": 15.1, "PBEsol": 15.2, "RPBE": 16.7, "r²SCAN with spin–orbit coupling": 15.5}, {"member": "(001), with the current at right angles to [110]", "r²SCAN": 15.1, "PBEsol": 15.2, "RPBE": 16.7, "r²SCAN with spin–orbit coupling": 15.5}, {"member": "(110), with the current along [1-10]", "r²SCAN": 8.11, "PBEsol": 8.18, "RPBE": 9.02, "r²SCAN with spin–orbit coupling": 8.33}, {"member": "(110), with the current at right angles to [1-10]", "r²SCAN": 10.5, "PBEsol": 10.6, "RPBE": 11.7, "r²SCAN with spin–orbit coupling": 10.8}, {"member": "(111), with the current along [10-1]", "r²SCAN": 11.6, "PBEsol": 11.7, "RPBE": 12.8, "r²SCAN with spin–orbit coupling": 11.9}, {"member": "(111), with the current at right angles to [10-1]", "r²SCAN": 11.6, "PBEsol": 11.7, "RPBE": 12.8, "r²SCAN with spin–orbit coupling": 11.9}], "agreement": {"margin": 0.1, "all methods": {"on_each_member's_sign": {"agree": 6, "disagree": 0}, "on_each_pair's_order": {"agree": 13, "disagree": 0, "too_close_to_tell": 2}}, "PBEsol against r²SCAN": {"on_each_member's_sign": {"agree": 6, "disagree": 0}, "on_each_pair's_order": {"agree": 13, "disagree": 0, "too_close_to_tell": 2}, "mean_difference": 0.095, "mean_absolute_difference_as_percent_of_the_mean_size": 0.8, "mean_absolute_difference_in_changes_between_members_as_percent_of_their_mean_size": 0.3}, "RPBE against r²SCAN": {"on_each_member's_sign": {"agree": 6, "disagree": 0}, "on_each_pair's_order": {"agree": 13, "disagree": 0, "too_close_to_tell": 2}, "mean_difference": 1.29, "mean_absolute_difference_as_percent_of_the_mean_size": 10.7, "mean_absolute_difference_in_changes_between_members_as_percent_of_their_mean_size": 9.5}, "r²SCAN with spin–orbit coupling against r²SCAN": {"on_each_member's_sign": {"agree": 6, "disagree": 0}, "on_each_pair's_order": {"agree": 13, "disagree": 0, "too_close_to_tell": 2}, "mean_difference": 0.32, "mean_absolute_difference_as_percent_of_the_mean_size": 2.7, "mean_absolute_difference_in_changes_between_members_as_percent_of_their_mean_size": 2.5}}}]}